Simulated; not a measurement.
{"property": "adsorption energy", "adsorbate": "TiI4", "adsorbate_name": "titanium tetraiodide", "adsorbate_formula": "I4Ti", "surface": "Ru(0001), with a full layer of H in fcc hollows", "series": ["Adsorption of compounds of Ti on Ru(0001), with a full layer of H in fcc hollows, changing the ligands", "Adsorption of the compounds MI4 on Ru(0001), with a full layer of H in fcc hollows, changing the central atom M", "Adsorption of TiI4 on Ru(0001), changing how the surface is ended"], "definition": "The energy of the slab with one adsorbate, less those of the relaxed clean slab and the free adsorbate, so that a negative one means binding. It has no zero-point, thermal or spin–orbit term.", "method": "Plane-wave PAW DFT, with a dipole correction and Gaussian smearing of 0.2 eV, extrapolated to none. r²SCAN+rVV10 relaxed the slabs at a cutoff of 570 eV with a shifted 2×2 mesh, and their energies are single points with a shifted 3×3 mesh. rev-vdW-DF2 and vdW-DF2 each relaxed the lowest structure and its references again, with no search of its own (so a looser form may be lower in it) and with the slab scaled to its own lattice, at 510 eV (570 for vdW-DF2). The free adsorbate is in a box, at Γ with 0.01 eV of smearing. The DFT code's cutoffs are the middle of a smooth edge, and its single points have its search for lower electronic states. The slab's runs have no spin, and that with the adsorbate was tested for a magnetic state.", "slab": "The slab was cut from the bulk crystal, with 4 atomic layers. The lowest 2 are held at the bulk's places. Its cell has 64 Ru and 16 H, and one adsorbate on one side, which is 0.99 per nm².", "search": "The learned potential PET-MAD with D3 and another learned potential proposed poses from 208 starts and 48 further moves. DFT took a few steps in 10 trials, and went on to relax 4. The search was for the whole molecule, and didn't look for its reactions, whose products may lie much lower. Starts were put in contact, so a barrier may lie between the gas and a structure here.", "known_errors": "This sort of face wasn't checked against measurements. On others r²SCAN+rVV10 mostly bound small adsorbates too strongly, with mean errors of 23% for atoms, radicals and CO on bare metals, 31% for other molecules there and 41% on bare conducting compounds. Against the RPA on its own structures, on Cu, Ru, Mo and TiN, r²SCAN+rVV10 bound molecules more strongly by 0.42 eV on average (44%, in 38 cases), and atoms and radicals by 0.45 eV (12%, in 17). rev-vdW-DF2 did so by 21% and 13%. In 70 random cases, two searches that were at least as thorough as this one differed by over 0.05 eV in five (by up to 1.2 eV, or about 50%), and in a sixth only one of them found a minimum with the molecule whole. So a lower structure is missed in a few per cent or more. In 25 cases, 1.3 to 2 times the area moved the energy by 0.02 eV on average (1%), and 0.19 at most. On ten metallic faces two more held layers moved CO's and O's energies by 0.06 eV on average (2%), and by 0.13 at most.", "adsorption_energy_eV": {"r²SCAN+rVV10": -0.72, "rev-vdW-DF2": -0.6, "vdW-DF2": -0.57}, "agreement": "The 3 functionals agree on the sign. They span 0.15 eV, or 21% of r²SCAN+rVV10's value.", "log10_of_the_desorption_rate_per_s": {"about": "Only an estimate, which takes the binding energy for the barrier. Its prefactor of 1e16 per second is assumed, and could be off by two or three powers of ten. Each 0.1 eV of error in the energy is about another, and r²SCAN+rVV10 mostly binds too strongly, so the true rate is probably higher, and may lie outside the range. A reaction may come first.", "150 °C": {"r²SCAN+rVV10": 7, "range_over_the_functionals": [7, 9]}, "300 °C": {"r²SCAN+rVV10": 10, "range_over_the_functionals": [10, 11]}}, "in_r²SCAN+rVV10": {"geometry": {"about": "A bond here is a distance within 0.4 Å of the sum of two covalent radii, or 0.3 Å with H.", "binding": "No atom of it is within bonding distance of the surface, and it has no ordinary hydrogen bond.", "pair_that_comes_nearest_to_a_bond_ang": {"adsorbate I to surface Ru": 4.02}, "height_of_its_lowest_I_over_the_outermost_Ru_ang": 4.01, "its_most_changed_bonds_free_and_adsorbed_ang": {"I–Ti": [[2.542, 2.548], [2.542, 2.548], [2.542, 2.548], [2.542, 2.542]]}, "largest_move_in_the_slab_but_for_H_ang": {"Ru": 0.0}, "shortest_distance_to_its_periodic_images_ang": 7.36}, "parts_of_the_energy_eV": {"straining_the_slab": 0.0, "straining_the_adsorbate": 0.0, "joining_the_two_in_those_shapes": -0.72}, "rVV10's_term_within_the_whole_eV": -0.58, "bader_charges_e": {"net_on_the_adsorbate's_atoms": 0.0}, "dipole_of_the_free_adsorbate_debye": 0.01, "work_function_clean_and_covered_eV": [5.08, 5.04], "d_band_centre_of_the_clean_site_from_the_fermi_level_eV": {"Ru": -1.82}, "vibrations": {"about": "Harmonic and unscaled. The slab is fixed. Modes against the surface are rough, and those under 100 cm⁻¹ aren't listed.", "free_per_cm": [330, 329, 329, 162], "adsorbed_per_cm": [330, 320, 320, 160], "change_of_zero_point_energy_on_adsorption_eV": 0.0}, "structure": {"about": "In Å, from the slab's nearest atom, with z along the outward normal.", "cell_ang": [[10.788, 0.0, 0.0], [-5.394, 9.343, 0.0], [0.0, 0.0, 28.0]], "adsorbate": ["Ti -1.34 0.77 3.83", "I -0.06 2.80 2.98", "I -3.75 0.87 2.98", "I -1.34 0.77 6.37", "I -0.23 -1.36 2.98"], "nearest_atoms_of_the_slab": ["H 0.00 0.00 0.00", "H -2.67 -0.04 0.00", "H -1.37 2.30 0.00", "H -4.05 2.33 0.00", "H 1.36 2.30 0.00", "H -1.36 -2.37 0.00", "H 0.00 4.66 0.01", "H 1.36 -2.37 0.01", "H -5.40 -0.03 0.01", "Ru 0.00 -1.58 -1.02"]}}, "as_the_other_functionals_relaxed_it": {"rev-vdW-DF2": {"lattice_longer_by_percent": 0.5, "distance_from_its_I_to_Ru_ang": 4.06}, "vdW-DF2": {"lattice_longer_by_percent": 3.6, "distance_from_its_I_to_Ru_ang": 4.27}}, "orbital_levels_from_the_vacuum_eV": {"about": "An empty level within 1.2 eV of the vacuum is left out.", "r²SCAN+rVV10": {"free_adsorbate": {"highest_filled": -7.0, "lowest_empty": -4.37}}}, "runs_below": "They are those on the slab with its adsorbate, and any that ran out of memory. The references' had like inputs, and are left out with their warnings. The first steps were stopped after six on purpose, which the DFT code can call a failure.", "run_times": ["relaxations with a learned potential, and not DFT (85 atoms): 9 s on one shared H100.", "search for poses with the learned potential PET-MAD-S 1.6.0 and D3 (85 atoms): 595 s on 16 vCPUs (AMD EPYC).", "r²SCAN+rVV10 first steps from several poses in the DFT code, 3 runs (85 atoms): 602 to 769 s each on 8 vCPUs (AMD EPYC).", "r²SCAN+rVV10 relaxation (85 atoms): 71 s on 8 vCPUs (AMD EPYC).", "r²SCAN+rVV10 forces at displaced structures, for vibrations, in the DFT code (85 atoms): 1,711 s on 8 vCPUs (AMD EPYC).", "r²SCAN+rVV10 single point (85 atoms): 898 s on 16 vCPUs (AMD EPYC).", "r²SCAN+rVV10 single point, 3 runs (85 atoms): 363 to 570 s each on 8 vCPUs (AMD EPYC).", "rev-vdW-DF2 relaxation (85 atoms): 139 s on 8 vCPUs (AMD EPYC).", "rev-vdW-DF2 single point (85 atoms): 88 s on 8 vCPUs (AMD EPYC).", "vdW-DF2 relaxation (85 atoms): 222 s on 8 vCPUs (Intel Xeon).", "vdW-DF2 single point (85 atoms): 153 s on 8 vCPUs (AMD EPYC)."]}